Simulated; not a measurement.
{"formula": "Ca3Ga2Ge3O12", "space_group": "Ia-3d", "property": "large polarons", "method": {"name": "r²SCAN, by Fröhlich's model and Feynman's solution of it, from the band masses, the Born charges and the vibrations at Γ", "program": "dft", "known_error": "In our tests on six simple semiconductors and halides, the electrons' coupling lay within 20% of the value that follows from measurements in five (listed by Devreese, arXiv:cond-mat/0004497) and was half of it in CuCl (whose measured phonon we took from memory), and holes, edges of d or f bands and compounds of Pb, Bi or Po weren't tested."}, "notes": ["Masses are in electron masses, at the polar phonons' energy from each band edge, and α is the Fröhlich coupling. The model leaves out short-range forces, which can trap a carrier whatever its α.", "The remaining notes are on the crystal's structure and ground state.", "The gap in r²SCAN is typically 20 to 30% too narrow, by our tests."], "structure": {"cell": {"a": 12.254}, "sites": [["Ca", "24c", 0.125, 0, 0.25], ["Ga", "16a", 0, 0, 0], ["Ge", "24d", 0.375, 0, 0.25], ["O", "96h", 0.0335, 0.0503, 0.6507]], "relaxed_in": "r²SCAN", "starting_structure": "a measured one from the Crystallography Open Database"}, "values": {"electron_frohlich_coupling": 1.54, "electron_polaron_binding_meV": 114, "electron_polaron_mass_m_e": 0.47, "hole_frohlich_coupling": 4.9, "hole_polaron_binding_meV": 379, "hole_polaron_mass_m_e": 14, "mean_longitudinal_polar_phonon_meV": 72}, "ground_state": {"method": "r²SCAN", "program": "dft", "energy_above_hull_meV_per_atom": 0, "magnetic_order": "none"}, "notes_on_the_results": {"notes": ["ε∞ is 3.50 and ε₀ is 9.99, and 1/ε∞ − 1/ε₀, as a mean over directions, is 0.186. The longitudinal polar modes that screen most lie between 48 and 99 meV.", "Electrons, at Γ: the conductivity mass is 0.35, and α uses ⟨√m⟩² = 0.35. Summed over the polar modes, α is 1.54, and with a mean phonon of 72 meV the length √(ħ/2mω) is 12.2 Å. The polaron is bound by 114 meV, and its mass is 0.47.", "Holes, at Γ: the conductivity mass is 3.8, and α uses ⟨√m⟩² = 3.6, over 3 bands. Summed over the polar modes, α is 4.90, and with a mean phonon of 72 meV the length √(ħ/2mω) is 3.9 Å. The polaron is bound by 379 meV, and its mass is 14. The bands' mixing, which is left out, would make the polaron heavier. So heavy a carrier, with so short a length, may really be a small polaron, which this model doesn't describe."]}, "run_times": {"this_property": ["r²SCAN DFPT Γ-point phonons, permittivity and Born charges with their ground state (80 atoms, 3×3×3 k-mesh, further k-points of its own for the field's response): 8.3 min on 16 vCPUs (Intel Xeon).", "r²SCAN single point with band energies (80 atoms, 3×3×3 k-mesh, bands at 49 k-points): 44 s on 16 vCPUs (AMD EPYC).", "Together these used 2.4 vCPU-hours."]}}